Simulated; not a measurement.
{"formula": "Ba2SnSbAs", "space_group": "P2_1/m", "property": "Mössbauer parameters", "of": {"nucleus": "119Sn"}, "method": {"name": "r²SCAN+rVV10", "program": "dft", "known_error": "In our tests its isomer shifts missed 27 measured ones by 0.12 mm/s on average, and its splittings were typically a quarter off, and too large for tin(II)."}, "notes": ["The parameters are for atoms at rest. Velocities are for the γ ray of 23.87 keV. The splitting has the sign of eQVzz, for the excited level's tabulated quadrupole moment Q of −132 mb (Stone, IAEA, INDC(NDS)-0833, 2021).", "The isomer shift is against CaSnO₃ or SnO₂, from the density at the nucleus by a straight line that is fitted to the measured shifts of 27 sites. How well it ranks similar crystals hasn't been tested.", "Spin–orbit coupling is left out, which can move the gradients at and beside Sn and Sb. In our tests it moved some heavy elements' by next to nothing, and Bi's in Bi₂Se₃ by over half."], "caution": "The crystal's structure or ground state is in some doubt; see the notes after the results.", "values": {"sites": {"Sn": {"isomer_shift_mm_per_s": 2.23, "quadrupole_splitting_mm_per_s": 1.02, "Vzz_1e21_V_per_m2": -12.2, "asymmetry": 0.14, "Vzz_axis": "at 67° to its shortest bond (to As)"}}}, "structure": {"cell": {"a": 7.517, "b": 4.628, "c": 11.567, "beta": 107.7}, "sites": [["Ba", "2e", 0.1732, 0.25, 0.3837], ["Ba", "2e", 0.7651, 0.25, 0.0085], ["Sn", "2e", 0.315, 0.25, 0.7782], ["Sb", "2e", 0.6734, 0.25, 0.3732], ["As", "2e", 0.9818, 0.25, 0.8183]], "relaxed_in": "r²SCAN+rVV10", "starting_structure": "a calculated one from the Alexandria database"}, "ground_state": {"method": "r²SCAN+rVV10", "program": "dft", "energy_above_hull_meV_per_atom": 58, "magnetic_order": "none"}, "notes_on_the_results": {"notes": ["By Löwdin's projections, Sn's valence shell holds 1.45 s and 2.51 p electrons, of which the p orbital along the axis of Vzz holds 0.98 electrons, and the two across it 0.76 each on average. These counts move charge from anions to cations, so they compare only between sites with like neighbours, and to about 0.03 electron. In our tests such counts followed large changes of a gradient, but not always those of about 10%. In a few test crystals an s electron was worth about +3.6 mm/s of shift, and a p electron −0.4.", "The remaining notes are on the crystal's structure and ground state.", "In r²SCAN+rVV10, a gap as narrow as this crystal's is often half the real one, or less."]}, "run_times": {"this_property": ["r²SCAN+rVV10 single point with electric field gradients (10 atoms, 270 k-points): 28 s on 16 vCPUs (AMD EPYC).", "r²SCAN+rVV10 single point (10 atoms, 270 k-points): 26 s on 16 vCPUs (AMD EPYC).", "Together these used 14 vCPU-minutes."]}}